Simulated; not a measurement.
{"formula": "LiTl2AsBr6", "space_group": "R-3", "property": "effective masses", "method": {"name": "r²SCAN+rVV10 without spin–orbit coupling or phonons, as the bare bands' conductivity masses, averaged over each edge's carriers at 300 K", "program": "The DFT code and BoltzTraP2 26.3.1", "known_error": "In our tests against HSE06 with spin–orbit coupling, r²SCAN's mean masses were 8% off for the electrons of 12 semiconductors and 13% off for the holes of nine, which were mostly too light."}, "notes": ["A carrier's mass is the harmonic mean over directions.", "The distance to the next band is the least at one k-point, among the states within 0.1 eV of the edge.", "Spin–orbit coupling on its heavy atoms can change the masses markedly.", "Coordinates of k are in the reciprocal axes of the conventional cell.", "The remaining notes are on the crystal's structure and ground state.", "Without spin–orbit coupling, the gap in r²SCAN+rVV10 of a halide of Tl or Pb is typically about 10% too narrow."], "structure": {"cell": {"a": 7.504, "c": 17.758}, "sites": [["Li", "3a", 0, 0, 0], ["Tl", "6c", 0, 0, 0.2498], ["As", "3b", 0, 0, 0.5], ["Br", "18f", 0.0061, 0.4433, 0.2509]], "relaxed_in": "r²SCAN+rVV10", "starting_structure": "a calculated one from the Alexandria database"}, "values": {"electron_mass_mₑ": 0.68, "electron_masses_by_direction_mₑ": {"in the ab plane": 0.87, "along c": 0.48}, "electron_density_of_states_mass_mₑ": 1.8, "effective_density_of_conduction_states_at_300_K_per_cm3": 5.9e+19, "conduction_bottom_at": "zone-boundary point k = (0.5, 0, 0.5)", "distance_to_the_next_conduction_band_eV": 0.59, "hole_mass_mₑ": 2.1, "hole_masses_by_direction_mₑ": {"in the ab plane": 1.9, "along c": 2.7}, "hole_density_of_states_mass_mₑ": 5.7, "effective_density_of_valence_states_at_300_K_per_cm3": 3.4e+20, "valence_top_at": "near k = (0.13, 0.43, 0.69)", "distance_to_the_next_valence_band_eV": 0.1}, "ground_state": {"method": "r²SCAN+rVV10", "program": "dft", "energy_above_hull_meV_per_atom": 31, "magnetic_order": "none"}, "notes_on_the_results": {"notes": ["The remaining notes are on the crystal's structure and ground state.", "The crystal's relaxation began in space group R3 with 10 atoms in the primitive cell, and ended within 0.03 Å of the higher symmetry of space group R-3."]}, "run_times": {"this_property": ["r²SCAN+rVV10 single point with band energies, 2 runs (10 atoms, 3×3×3 k-mesh): 8 s (bands at 40 k-points) and 10 s (bands at 1 k-point) on 4 vCPUs.", "r²SCAN+rVV10 single point with band energies, 4 runs (10 atoms, 3×3×3 k-mesh): from 16 s (bands at 281 k-points) to 47 s (bands at 320 k-points) on 16 vCPUs (Intel Xeon), summing to 2.1 min.", "BoltzTraP2, band interpolation and Boltzmann transport (10 atoms, 6 bands, 550 irreducible k-points): 5 s on 4 vCPUs (AMD EPYC).", "Together these used 35 vCPU-minutes."]}}